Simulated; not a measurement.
{"formula": "CdS", "space_group": "P6_3mc", "property": "an insulator's quasiparticle gap, as photoemission measures it", "method": {"name": "a repeat of G₀W₀, starting from the crystal as relaxed in r²SCAN+rVV10", "program": "VASP 6.6.1", "settings": {"start": "r²SCAN"}, "as_run": ["G₀W₀ was repeated only on a coarser k-mesh and with the smaller bases, with no estimate of the repeat's own error. The corrections for finer meshes and for the largest basis are our DFT code's in both results, and are unchecked."], "by_quantity": ["band gap, least direct gap: G₀W₀ from r²SCAN"], "the_first_calculation_in_general": "One step of many-body perturbation theory corrects a starting functional's band edges for screened exchange and correlation. Excitons, phonons and spin–orbit coupling, which usually lower absorption edges, are left out. Started from r²SCAN it averaged 0.1 eV above 24 simple solids' measured gaps, and started from HSE06 0.3, scattering by 0.2. From r²SCAN, shallow filled d levels left gaps too narrow, by 1.4 eV in CuCl and 0.5 in ZnO, probably partly because our basis is incomplete. Our DFT code calculates the quasiparticle levels. Our own scripts extrapolate them in plane waves and k-points, interpolate the corrections onto the crystal's denser bands, and for heavy atoms may estimate spin–orbit coupling from its effect in r²SCAN."}, "notes": ["VASP repeated G₀W₀ from r²SCAN on the ground state's structure, with its own PAW files, on 64 k-points. VASP also repeated the runs that extrapolate the basis, up to a cutoff of 260 eV in the screening, on a coarse mesh. The corrections for finer meshes and higher cutoffs are our DFT code's."], "caution": "Some of these results are doubtful; see the notes after them.", "structure": {"cell": {"a": 4.146, "c": 6.731}, "sites": [["Cd", "2b", "1/3", "2/3", 0], ["S", "2b", "1/3", "2/3", 0.3773]], "relaxed_in": "r²SCAN+rVV10", "starting_structure": "a measured one from the Crystallography Open Database"}, "values": {"band_gap_by_G₀W₀_from_r²SCAN_in_eV": 2.56, "least_direct_gap_by_G₀W₀_from_r²SCAN_in_eV": 2.56, "excess_of_the_least_direct_gap_over_the_band_gap_by_G₀W₀_from_r²SCAN_in_eV": 0}, "notes_on_the_results": {"notes": ["Band gap by G₀W₀: 2.56 eV with VASP's runs in place of those of our DFT code, against 2.48 from our DFT code alone.", "G₀W₀ was repeated only on a coarser k-mesh and with the smaller bases, with no estimate of the repeat's own error. The corrections for finer meshes and for the largest basis are our DFT code's in both results, and are unchecked."]}, "run_times": {"this_calculation": ["VASP, G₀W₀@r²SCAN quasiparticle energies with their ground state, 4 runs (4 atoms): from 64 s (2×2×2 k-mesh, 256 bands, 100 eV screening cutoff) to 4.8 min (4×4×4 k-mesh, 256 bands, 100 eV screening cutoff) on 16 vCPUs (AMD EPYC), summing to 11 min."]}}